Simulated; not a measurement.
{"formula": "Fe6CoSi", "space_group": "P4/mmm", "property": "Bader charges", "method": {"name": "r²SCAN, with Bader's analysis of the density", "program": "our DFT code", "known_error": "In our tests on over 100 crystals, our DFT code's and VASP's mean charges of an element differed by 0.01 e in the median, and by about 0.3 e at most, in perchlorates, where our DFT code's match a calculation with all the electrons."}, "notes": ["Sites are numbered by element in the order of the structure's list, and are given only where an element's atoms differ by 0.05 e or more.", "A Bader charge is not an oxidation state: in a salt it's usually smaller, and in an alloy it also counts how the atoms share the space.", "Our own script averages the atoms' charges, and gives any maximum of the density on a bond between two like atoms of a non-metal or metalloid to those atoms.", "Electrons between the atoms, as in an electride, count as an atom's unless the density has a maximum there.", "The remaining notes are on the crystal's structure and ground state.", "r²SCAN puts the magnetic metals Cr, Fe and Co too low in energy beside many of their compounds, so one that has been made can seem unstable, most of all where that element is among its competing phases.", "r²SCAN can give a metal moments that are too large, or that the real one lacks, and can choose the wrong order."], "structure": {"cell": {"a": 3.972, "c": 5.785}, "sites": [["Fe", "1a", 0, 0, 0], ["Fe", "1d", 0.5, 0.5, 0.5], ["Fe", "4i", 0, 0.5, 0.2549], ["Co", "1b", 0, 0, 0.5], ["Si", "1c", 0.5, 0.5, 0]], "relaxed_in": "r²SCAN", "starting_structure": "a calculated one from the Open Quantum Materials Database"}, "values": {"mean_charges_e": {"Fe": 0.08, "Co": -0.19, "Si": -0.3}, "charges_of_unlike_sites_e": {"Fe1": 0.1, "Fe2": 0.04, "Fe3": 0.09}, "mean_basin_volumes_Å3": {"Fe": 11.0, "Co": 11.5, "Si": 13.5}}, "ground_state": {"method": "r²SCAN", "program": "our DFT code", "energy_above_hull_meV_per_atom": 29, "magnetic_order": "ferromagnetic"}, "run_times": {"this_property": ["Our DFT code, r²SCAN single point with Bader charges (8 atoms, 972 k-points, spin-polarised): 71 s on 4 vCPUs (AMD EPYC)."]}}